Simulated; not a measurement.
{"formula": "Bi3SbSe6", "space_group": "P2_1/m", "property": "vacancy", "of": {"defect": "Se vacancy", "site": ["Se", "2e", 0.2344, 0.25, 0.2616], "charge": 0}, "method": {"name": "r²SCAN+rVV10 supercell, relaxed in a fixed cell", "program": "dft", "known_error": "In 25 pure metals the vacancy's energy was 0.3 eV from the measured one on average and up to 1.1 eV off, and five vacancies other than O's in compounds with a gap were 0.2 to 1.1 eV too low; no alloy or metallic compound was checked, and of magnetic compounds only two oxides, whose O vacancies were 0.3 and 0.9 eV too high."}, "notes": ["It is in a supercell of 60 atoms that repeats every 12.2 Å.", "In the compound the chemical potential of Se is at most its element's, and wherever it is lower, the vacancy costs less by as much.", "Only the neutral defect was calculated, though in a crystal with a gap a charged one may cost less.", "An element's sites are numbered in the order in which the structure lists them.", "The values leave out spin–orbit coupling.", "The remaining notes are on the crystal's structure and ground state.", "The ground state's band edges weren't searched for again with spin–orbit coupling, so its gap with that may be too wide. The ground state's two gaps alone don't show whether spin–orbit coupling has inverted the bands.", "Without spin–orbit coupling, the gap in r²SCAN+rVV10 of a compound of Pb, Bi or Po can be far wider than the real one, as it is in PbTe and Bi₂Te₃.", "With spin–orbit coupling a gap in r²SCAN+rVV10 is usually too narrow, unless the bands are inverted, so it needn't be nearer the real one than the gap without."], "structure": {"cell": {"a": 12.197, "b": 4.093, "c": 12.313, "beta": 107.94}, "sites": [["Bi", "2e", 0.0451, 0.25, 0.3364], ["Bi", "2e", 0.4246, 0.25, 0.8526], ["Bi", "2e", 0.6528, 0.25, 0.5692], ["Sb", "2e", 0.8157, 0.25, 0.0231], ["Se", "2e", 0.0349, 0.25, 0.8861], ["Se", "2e", 0.2344, 0.25, 0.2616], ["Se", "2e", 0.3906, 0.25, 0.0688], ["Se", "2e", 0.431, 0.25, 0.608], ["Se", "2e", 0.752, 0.25, 0.2088], ["Se", "2e", 0.8702, 0.25, 0.5069]], "relaxed_in": "r²SCAN+rVV10", "starting_structure": "a calculated one from the Alexandria database"}, "values": {"formation_energy_with_its_atom_put_in_its_element_eV": 1.61, "the_same_with_no_atom_moved_eV": 1.98, "element_as": "trigonal Se (space group P3_121)", "change_of_net_moment_muB": 0.0}, "ground_state": {"method": "r²SCAN+rVV10", "program": "dft", "energy_above_hull_meV_per_atom": 24, "magnetic_order": "none"}, "notes_on_the_results": {"notes": ["Of the sites that DFT relaxed, the cheapest is Se2.", "Relaxing moves the nearest atoms: 3 Bi by 0.02 to 0.57 Å inwards. The distances that shorten by 0.4 Å or more, to under 3.6 Å, are 2 Bi–Bi from 4.06 to 3.55 Å.", "The crystal's gap in r²SCAN+rVV10 is 0.90 eV, and the vacancy leaves no level deep in it, and no free electrons or holes. Its filled levels lie up to about 0.2 eV above the valence band, so any electrons that it frees lie there or lower.", "A learned potential (PET-OMat) gave DFT its first guesses, and found no other low minimum by pushing the atoms around this vacancy. From the undistorted crystal, DFT reached the same energy. Also relaxed: Se6, 0.08 eV higher (its largest move is Se's 0.27 Å and its shortest new contact is Bi–Bi at 3.59 Å); Se1, 0.09 eV higher (its largest move is Sb's 0.62 Å and its shortest new contact is Sb–Se at 2.69 Å); Se5, 0.13 eV higher (its largest move is Sb's 0.54 Å); Se3 from its first guess, 0.20 eV higher; Se3 from a pushed guess, 0.27 eV higher; Se4, 0.30 eV higher."]}, "run_times": {"this_property": ["The learned potential PET-OMat, relaxations of a supercell with a vacancy (59 atoms, 6 defect positions): 78 s on 16 vCPUs (AMD EPYC).", "r²SCAN+rVV10 relaxation in a fixed cell, 5 runs (6 k-points): from 34 s (59 atoms, 6 steps) to 1.8 min (59 atoms, 7 steps) on 16 vCPUs, summing to 4.7 min.", "r²SCAN+rVV10 relaxation in a fixed cell, 8 runs (59 atoms, 6 k-points): from 2.1 min (8 steps) to 6.7 min (11 steps) on 4 vCPUs, summing to 27 min.", "r²SCAN+rVV10 single point, 6 runs (59 atoms): from 5 s (6 k-points, spin-polarised) to 5 s (3×3×3 k-mesh) on one H100 GPU, summing to 30 s.", "r²SCAN+rVV10 single point, 12 runs (59 atoms): from 32 s to 97 s (both of those: 6 k-points, spin-polarised) on 16 vCPUs, summing to 12 min.", "r²SCAN+rVV10 single point, 18 runs: from 19 s (20 atoms, 18 k-points) to 6.4 min (59 atoms, 6 k-points) on 4 vCPUs, summing to 50 min.", "Together these used 9.9 vCPU-hours and 30 s of an H100.", "Its runs, timed or not, include those on the perfect crystal, but not any shared ones behind its element's energy."]}}